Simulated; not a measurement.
{"film": "amorphous Ga–Zn oxide (Ga:Zn = 2:1)", "defect": "one H in an oxygen vacancy", "method": "Plane-wave PAW DFT in VASP 6.6.1, with the potentials In_d, Ga_d_GW, Zn, O and H, at 450 eV, in a periodic amorphous cell of about 72 metal atoms, made self-consistent at the one k-point (¼, ¼, ¼). Each run begins with a rough one in PBEsol, which in a charged cell gives a BRMIX warning, as it starts from neutral atoms. Every run is a single point at a structure that r²SCAN relaxed in our DFT code, in a cell that a learned potential had quenched. A defect's structure is a minimum from a search about one site. It needn't be the lowest there, nor its charge the stable one. The cell has one defect for about 100 O, and a uniform background cancels any charge. Its O are matched to the perfect film's by the least movement, which also names any vacant site, and a distance from the defect is from the nearest of that site and its H. r²SCAN and LAK are meta-GGAs, and HSE06 is a screened hybrid. A hyperfine coupling, as ESR or ENDOR sees it, is between the cell's one unpaired electron and a nucleus, with the atoms at rest, scalar relativity and no spin–orbit coupling. It has an isotropic (Fermi contact) part and a dipolar one, and its principal values include both. The core's polarisation is included for O, and left out for the metals. The nuclear g-factors are 5.586 for ¹H, −0.758 for ¹⁷O, 1.231 for ¹¹⁵In, 1.344 for ⁶⁹Ga and 0.350 for ⁶⁷Zn, from PySCF's table. An atom's spin is that within its own sphere, so the atoms' spins add up to less than one, and H's small sphere holds only about 37% of a neutral H atom's. The spread is the share of the atoms over which the spin lies, by the participation ratio of their spins' sizes. The pattern's standard deviation is that in field of all the ESR lines together, resolved splittings included, from the couplings of all the cell's In, Ga and H, taken as those isotopes, over all directions, at a g of 2 and in a much greater field. It isn't one line's width, and where one nucleus gives most of it, ESR may see separate lines. In, Ga and Zn count as bonded to O within 2.65, 2.35 and 2.5 Å, and to H within 2.45, 2.2 and 2.25, and H to O within 1.3.", "film's_making": "The film is modelled by 8 cubic, periodic and stoichiometric cells of 168 atoms, with no surface and no hydrogen of their own. A learned potential cooled each from a melt, at 10 K/ps from 1,900 to 700 K, at no pressure. r²SCAN relaxed the cells to zero pressure, though a cube keeps a shear stress of about 1 GPa, and aged them: it put a vacancy (neutral, and +2) or a proton at each O, or a hydride beside each metal atom, relaxed, undid that and relaxed again, and kept any form that was over 0.04 eV lower with no O–O or metal–metal bond. A wider search can still find lower ones. A sputtered or ALD film isn't made so, and its structure may differ.", "known_errors": "Such a form is almost never the stable one, and many sites have none. Of about 2,100, 99% lay over the mean of the two neighbouring charges in HSE06, and a neutral H atom by 1.7 to 3.2 eV. In eight small radicals in r²SCAN, each element's largest principal values were on average within 3% of those of PySCF with all electrons. In another, whose spin lies in a p orbital of O, r²SCAN's isotropic part there was 50% too large, and HSE06's 4%. At a Zn with spin in its d shell, the core's term that is left out can exceed the isotropic coupling. In six defects' cells in r²SCAN, four k-points moved the largest isotropic coupling by at most 3%, though in three the gap closed, so a larger cell, which wasn't tried, might not hold the electron so. LAK's and HSE06's values are at r²SCAN's structure, and would differ at their own. No second code has repeated a film.", "lab_check": "Against the largest principal values at ten nuclei, of interstitial Zn in ZnSe, H in CaF₂, muonium in MgO and the radicals ZnH, GaO and InO, HSE06's median miss was 5%, with eight within 30%, which passes our bars of 15% and three quarters. r²SCAN's was 5%, and LAK's 6%. But the only Ga and In among them, in GaO and InO, were 46 and 68% too small in HSE06, 30 and 44% in r²SCAN, and 10 and 12% in LAK. We found no measured coupling of a vacancy, or in a film.", "series": "Hyperfine couplings: single H atoms in oxygen vacancies in amorphous Ga–Zn oxide (Ga:Zn = 2:1)", "cell": {"name": "cell 6, site 108", "atoms_with_no_defect": "Ga48 Zn24 O96", "side_Å": 12.84, "film's_density_g/cm³": 5.08}, "charge": "0", "hydrogen_is": "H on metal", "metals_about_the_vacant_site_in_the_perfect_film": "Ga2Zn", "atoms_within_4_Å_of_the_defect_or_described_below,_by_their_numbers_in_this_cell,_xyz_in_Å": "the vacant site: -0.51 0.01 0.06; H 167: 0.00 0.00 0.00; Ga 9: 1.07 1.23 0.07; Zn 56: -0.41 -0.88 -1.65; Ga 13: -2.99 -0.36 0.22; O 166: -2.25 -1.35 -1.17; O 105: 0.31 2.29 -1.29; O 146: -2.27 -0.72 1.93; O 118: -2.73 1.50 -0.03; O 138: 2.67 0.36 -0.34; Ga 43: -1.55 2.01 -1.45; O 124: 1.18 -1.97 -1.66; O 151: 1.19 2.40 1.44; O 155: 0.53 -2.53 1.86; Ga 34: -0.87 -1.72 2.75; Ga 12: 2.80 -1.10 -1.50; O 90: -0.98 -0.67 -3.60; Zn 48: -0.26 3.27 2.31; O 139: -0.27 -0.53 4.00; Ga 45: -1.79 5.38 -1.78; Ga 42: -4.33 2.55 -0.33", "about_this_form": ["A wider search in r²SCAN has since found a lower form at this site and charge."], "electrons": "one more than O²⁻, OH⁻, H⁻ and H₂ need", "spin's_spread": {"r²SCAN": 0.027, "LAK": 0.028, "HSE06": 0.025}, "atom_with_the_most_spin_in_its_sphere": {"r²SCAN": "Ga 43", "LAK": "Ga 43", "HSE06": "Ga 43"}, "nuclei,_which_are_any_H_and_the_atoms_with_the_most_spin_or_contact_density": [{"nucleus": "¹H of atom 167", "neighbours_(and_how_many_O_each_metal_has)": "Ga at 1.63 Å (3 O), Zn at 1.92 Å (3 O); nearest O at 2.65 and 2.71 Å", "spin_in_s,_p_and_d": {"r²SCAN": "0.006 0.000 0.000", "LAK": "0.005 0.000 0.000", "HSE06": "0.006 0.000 0.000"}, "isotropic_coupling_MHz": {"r²SCAN": 24.3, "LAK": 21.8, "HSE06": 21.7}, "principal_values_MHz": {"r²SCAN": [21.2, 23.1, 28.5], "LAK": [18.7, 20.6, 26.0], "HSE06": [18.4, 20.3, 26.3]}}, {"nucleus": "⁶⁹Ga of atom 43", "neighbours": "O at 1.86, 1.89 and 1.91 Å; nearest metal Zn at 2.80 Å", "from_the_defect_Å": 2.72, "in_the_perfect_film": "O at 1.83, 1.86, 1.87 and 1.90 Å; nearest metal Ga at 3.00 Å", "moved_from_there_Å": 1.3, "spin_in_s,_p_and_d": {"r²SCAN": "0.163 0.111 0.007", "LAK": "0.170 0.111 0.006", "HSE06": "0.168 0.111 0.010"}, "isotropic_coupling_MHz": {"r²SCAN": 3253, "LAK": 3411, "HSE06": 3317}, "principal_values_MHz": {"r²SCAN": [3181, 3182, 3396], "LAK": [3333, 3335, 3564], "HSE06": [3243, 3244, 3466]}}, {"nucleus": "¹⁷O of atom 105", "neighbours_(and_how_many_O_each_metal_has)": "Ga at 1.89 Å (3 O), Ga at 1.89 Å (4 O), Ga at 1.89 Å (3 O)", "from_the_defect_Å": 2.65, "in_the_perfect_film": "Ga at 1.87 Å (4 O), Ga at 1.87 Å (4 O), Ga at 1.93 Å (4 O)", "moved_from_there_Å": 0.14, "spin_in_s,_p_and_d": {"r²SCAN": "0.008 0.083 0.000", "LAK": "0.008 0.086 0.000", "HSE06": "0.009 0.081 0.000"}, "isotropic_coupling_MHz": {"r²SCAN": -74, "LAK": -78, "HSE06": -74}, "principal_values_MHz": {"r²SCAN": [-56, -57, -108], "LAK": [-61, -62, -111], "HSE06": [-57, -57, -108]}}, {"nucleus": "¹⁷O of atom 118", "neighbours_(and_how_many_O_each_metal_has)": "Ga at 1.90 Å (4 O), Ga at 1.91 Å (3 O), Ga at 1.94 Å (4 O)", "from_the_defect_Å": 2.68, "in_the_perfect_film": "Ga at 1.88 Å (4 O), Ga at 1.90 Å (4 O), Ga at 1.92 Å (5 O)", "moved_from_there_Å": 0.16, "spin_in_s,_p_and_d": {"r²SCAN": "0.008 0.069 0.000", "LAK": "0.008 0.072 0.000", "HSE06": "0.008 0.067 0.000"}, "isotropic_coupling_MHz": {"r²SCAN": -72, "LAK": -73, "HSE06": -71}, "principal_values_MHz": {"r²SCAN": [-58, -58, -101], "LAK": [-59, -59, -100], "HSE06": [-57, -57, -100]}}, {"nucleus": "⁶⁷Zn of atom 56", "neighbours": "O at 1.93, 1.95 and 2.04 Å; H at 1.92 Å; nearest metal Zn at 2.95 Å", "from_the_defect_Å": 1.92, "in_the_perfect_film": "O at 1.93, 1.95, 2.01 and 2.05 Å; nearest metal Ga at 2.93 Å", "moved_from_there_Å": 0.07, "spin_in_s,_p_and_d": {"r²SCAN": "0.004 0.005 0.005", "LAK": "0.003 0.004 0.006", "HSE06": "0.005 0.006 0.005"}, "isotropic_coupling_MHz": {"r²SCAN": 21.1, "LAK": 14.5, "HSE06": 20.6}, "principal_values_MHz": {"r²SCAN": [18.9, 19.5, 24.8], "LAK": [12.3, 12.9, 18.4], "HSE06": [18.4, 18.9, 24.4]}}, {"nucleus": "⁶⁹Ga of atom 45", "neighbours": "O at 1.81, 1.84, 1.86 and 1.87 Å; nearest metal Zn at 2.78 Å", "from_the_defect_Å": 5.83, "in_the_perfect_film": "O at 1.81, 1.81, 1.86 and 1.87 Å; nearest metal Zn at 2.81 Å", "moved_from_there_Å": 0.22, "spin_in_s,_p_and_d": {"r²SCAN": "0.003 0.003 0.001", "LAK": "0.003 0.003 0.001", "HSE06": "0.003 0.004 0.001"}, "isotropic_coupling_MHz": {"r²SCAN": 61.8, "LAK": 55.0, "HSE06": 54.8}, "principal_values_MHz": {"r²SCAN": [58.9, 59.1, 67.3], "LAK": [52.2, 52.2, 60.6], "HSE06": [52.0, 52.1, 60.4]}}, {"nucleus": "⁶⁹Ga of atom 42", "neighbours": "O at 1.81, 1.85, 1.88 and 1.94 Å; nearest metal Ga at 2.79 Å", "from_the_defect_Å": 4.61, "in_the_perfect_film": "O at 1.80, 1.83, 1.88 and 1.90 Å; nearest metal Ga at 2.77 Å", "moved_from_there_Å": 0.2, "spin_in_s,_p_and_d": {"r²SCAN": "0.001 0.000 0.001", "LAK": "0.001 0.000 0.001", "HSE06": "0.001 0.000 0.001"}, "isotropic_coupling_MHz": {"r²SCAN": 24.9, "LAK": 18.3, "HSE06": 19.7}, "principal_values_MHz": {"r²SCAN": [23.8, 24.8, 26.2], "LAK": [17.2, 18.2, 19.4], "HSE06": [18.7, 19.5, 21.1]}}], "ESR_pattern's_standard_deviation_mT": {"whole": {"r²SCAN": 130.0, "LAK": 136.3, "HSE06": 132.6}, "without_the_nucleus_that_adds_most": {"r²SCAN": 3.0, "LAK": 2.7, "HSE06": 2.7}}, "run_times": ["r²SCAN single point with spin, and hyperfine couplings, in VASP (168 atoms): 1,257 s on 16 vCPUs (Intel Xeon).", "LAK single point with spin, and hyperfine couplings, in VASP (168 atoms): 1,892 s on 16 vCPUs (Intel Xeon).", "HSE06 single point with spin, and hyperfine couplings, in VASP (168 atoms): 3,828 s on 32 vCPUs (Intel Xeon)."]}